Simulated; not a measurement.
{"formula": "Mn3Sb2O4I4", "space_group": "Cmce", "property": "altermagnetism and spin splitting", "method": {"name": "r²SCAN+U+rVV10 (U = 1.7 eV on Mn)", "program": "dft", "known_error": "Its classing of a given order agreed with a second analysis for all 137 antiferromagnets in our tests, and r²SCAN overstated the largest splitting by 40% in the one metal that we set against photoemission (Yang et al., arXiv:2405.12575)."}, "notes": ["These values belong to the calculated collinear order, which may well not be the real one, and another order would have others.", "The remaining notes are on the crystal's structure and ground state.", "In our tests on oxides, the gap in r²SCAN with a U missed measured ones by 0.5 eV on average, and was about as often too wide as too narrow.", "r²SCAN+U+rVV10 can choose the wrong magnetic order, or give one to a crystal that really has none."], "values": {"is_altermagnet": true, "largest_spin_moment_within_a_sphere_μB": 4.04, "wave_type": "d", "mean_splitting_in_the_top_1_eV_of_filled_states_eV": 0.009, "mean_splitting_in_the_bottom_1_eV_of_empty_states_eV": 0.0, "largest_splitting_in_those_filled_states_eV": 0.062, "is_clearly_below_other_sorts_of_order": false, "best_other_order_less_best_altermagnet_meV_per_magnetic_atom": 0.3}, "structure": {"cell": {"a": 6.504, "b": 13.604, "c": 14.974}, "sites": [["Mn", "4a", 0, 0, 0], ["Mn", "8e", 0.25, 0.0115, 0.25], ["Sb", "8f", 0, 0.1012, 0.4449], ["O", "8d", 0.3082, 0, 0], ["O", "8f", 0, 0.0378, 0.3281], ["I", "8f", 0, 0.1335, 0.8417], ["I", "8f", 0, 0.1676, 0.1258]], "relaxed_in": "r²SCAN+U+rVV10 (U = 1.7 eV on Mn)", "starting_structure": "a calculated one from the Materials Project"}, "ground_state": {"method": "r²SCAN+U+rVV10", "program": "dft", "energy_above_hull_meV_per_atom": 0, "magnetic_order": "antiferromagnetic"}, "notes_on_the_results": {"notes": ["In the calculated order, spins are opposed in all of the Mn2–Mn2 pairs at 3.25 Å and in half of the Mn1–Mn2 pairs at 4.08 Å. An element's sites are numbered as they come in the structure. The real crystal's pattern can be another.", "It is an altermagnet, of d-wave type. No translation or inversion takes one spin's atoms to the other's, but a glide reflection does. So the two spins' bands are split, with a sign that changes across two surfaces through Γ. Of the orders that were searched, the best that isn't an altermagnet lies 0.7 meV per Mn higher. That compares the best order of each sort on the structure and k-points of the search's rougher runs, and so leaves out what each gains by relaxing. An order that alternates from cell to cell is no altermagnet. For each of the 5 distinct ways to double the cell, the one that is most like this order was also run, with no atom moved from this order's own relaxed structure. The lowest of those, which alternates across the (001) planes, lies within 0.5 meV per Mn of it, which is too close to rank. The energy that is given for the best other order counts the lowest of the doubled cells too.", "The splittings leave out spin–orbit coupling, and are between each band and the same band of the other spin at its k-point. A mean splitting is over a mesh of 251 k-points that is skewed to keep off the planes where symmetry allows no splitting. The largest splitting found in the top 1 eV of the filled states is 0.062 eV, between −1.06 and −1.00 eV from the valence top, at a point near k = (0.14, 0.69, 0.22). Bands are paired in order of energy, which understates a splitting where they cross. Here k is in the reciprocal axes of the conventional cell."]}, "run_times": {"this_property": ["r²SCAN+U+rVV10 single point with band energies (26 atoms, 80 k-points, bands at 125 k-points, spin-polarised): 3.9 min on 16 vCPUs (AMD EPYC).", "r²SCAN+U+rVV10 single point, 6 runs (spin-polarised): from 50 s (26 atoms, 72 k-points) to 2.1 min (52 atoms, 36 k-points) on 16 vCPUs (AMD EPYC), summing to 9.1 min.", "Together these used 3.5 vCPU-hours."]}}